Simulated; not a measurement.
{"kind": "the pinning of a ferroelectric domain wall by a point defect", "material": "AlN", "phase": "wurtzite (P6₃mc), whose non-polar parent has flat hexagonal layers. That phase is assumed, and needn't be the stable one, nor switch in practice", "condition": "on its own relaxed lattice", "wall": "180° wall on (11-20), the armchair inversion boundary", "defect": "Si in place of Al paired with C in place of N, neutral", "site": "at (0.333, 0.667, 0) and (−0.333, 0.333, 0) of the non-polar parent's cell", "method": "Plane-wave PAW DFT at 0 K, with no applied field and no zero-point energy, in our DFT code, whose builds are named with the runs below. The main method is r²SCAN+rVV10, on whose forces the structures were relaxed. The periodic cell has 240 sites and two walls, and is 23 Å long. Its vectors are held at the clean cell's, midway through a step. The defect repeats every 9.9 Å along the wall, one to 107 Å², and every energy is for that area. One wall was put at 6 places, 1.6 Å apart. At each, the defect began on its own site, wherever the switching had carried that, and its diffusion wasn't searched. Deep in a domain the defect lies 7.8 Å or more from either wall. Each time DFT relaxed it, the learned potential PET-MAD then relaxed 11 shaken copies, and DFT tried the lowest other forms that it found, and those from the wall's other places, if any. A wall's stated distance leaves out any slide or lean of under a fifth of a step. At its lowest place, the host's moves and any empty site count from a clean cell whose wall lies only about there, which can shift them by 0.1 Å or more. A climbing elastic band joins each place to the next. It began on the clean wall's path, and on another too where PET-MAD found a lower one from other orders of the moving rows. The wall was held flat, so that all the rows of atoms in one plane reverse together, and PET-MAD proposed the band's steps. A wall that moves row by row meets lower barriers. The values in r²SCAN, PBEsol, LDA and HSE06 are single points on the main method's structures, stretched to each one's own lattice, which tend to agree better than separate relaxations would. Our DFT code's energies are on a shifted 2×2×1 k-mesh, at a cutoff of 540 eV (510 in HSE06). Its search for lower electronic states was on for each of those points, which were closed shells, without spin.", "numerical_checks": "For 55 cases in AlN, GaN and ZnO, a cell of 1.5 or 2 times the area, with longer columns, changed 54 bindings by 0.012 eV on average (7% of their mean size, and 0.15 eV at most, though some under 0.04 eV rose by half or more), and one by 0.22 eV, or 46% (GaN's N vacancy with a charge of +3, which took another form in the wider cell). But the barrier through the defect, less the clean wall's, fell in 46 of the 47 that have one, on average by about 100% of its mean size, and in nine enough to change its sign. For three defects in PbTiO₃, at 2.25 times the area, those two changes were 27% and 87%. For six at HfO₂'s Pbca wall, at twice the area, they were 7% and 104%, and for a charged vacancy the second changed sign. At another of HfO₂'s (010) walls three bindings fell by 8 to 38%, most for a charged vacancy that had held the wall partway through a step. So barriers, and such bindings, hold only for the cell that is named. Other walls of fluorites, and the niobates, hadn't been compared so. In 16 cases VASP's bindings on the same structures differed by 4% on average. Three times as many shaken copies changed none of 15 defects in AlN, HfO₂ and PbTiO₃ by over 1 meV, but shakes can miss a lower form altogether. Only fluorites can have had such starts, and the method says if they did. ", "series": ["The 180° wall on (11-20), the armchair inversion boundary, in AlN, on its own relaxed lattice, with a defect at (0.333, 0.667, 0) and (−0.333, 0.333, 0) of the non-polar parent's cell, in a supercell of 240 sites, changing the defect"], "lab_check": "No measured barrier or binding energy was found, nor any directly measured wall energy, so those are unchecked. The main method met five of six marks on walls' structure and gap, which were set beforehand. At GaN's (10-10) wall one domain's Ga layers lie 7.5 pm along c from the other's N layers, against a measured 8 ± 1 (7% less), and the wall expands by 4.7 pm, against 0 ± 4, which is the miss (1.7% of the planes' spacing; Labat et al., doi:10.1021/acsnano.5b03857). That plane is lower than (11-20), as is seen. The gap there is unchanged within 0.4%, where luminescence suggests a fall of 0.55% (arXiv:1607.04036). That met its mark only barely, so small changes of a gap shouldn't be trusted. In GaN with 31% Sc, the steps between facing columns are 2% larger for the metals, and 15% smaller for N, than those imaged in a film that its authors modelled at that share (arXiv:2312.08645).", "frame": "The wall lies in the xy plane, with the domain A above it and B below, and a step moves it upwards, so that B grows. From the non-polar parent, A's cations are shifted against its anions towards +x, and B's towards −x, and at a 90° wall both towards +z as well. A row is a line of atoms along x.", "meanings": "The binding energy is how far the lowest of the wall's places lies below the defect deep in the domain that it prefers. It's about zero or negative for a defect that repels the wall. The highest climb is the largest rise from any place to a later one as the wall passes, where steps beyond those calculated are taken to have the clean barrier.", "binding_energy_eV": {"r²SCAN+rVV10": 0.036, "r²SCAN": 0.039, "PBEsol": 0.034, "LDA": 0.034, "HSE06": 0.036}, "energy_deep_in_B_less_that_deep_in_A_eV": {"r²SCAN+rVV10": 0.0, "r²SCAN": 0.0, "PBEsol": 0.0, "LDA": 0.0, "HSE06": 0.0}, "clean_wall's_barrier_eV": {"r²SCAN+rVV10": 2.042, "r²SCAN": 2.048, "PBEsol": 1.873, "LDA": 1.946, "HSE06": 2.017}, "highest_climb_to_pass_the_defect_upwards_and_downwards_eV": {"r²SCAN+rVV10": [2.415, 2.45], "r²SCAN": [2.419, 2.459], "PBEsol": [2.249, 2.283], "LDA": [2.327, 2.361], "HSE06": [2.43, 2.466]}, "agreement": "The methods agree on the sign of the defect's binding energy to the wall, and span 13% of the largest value. The methods agree on the sign of the highest climb to pass the defect, in the harder direction, less the clean wall's barrier, and span 9% of the largest value.", "as_the_wall_passes": {"states": ["defect deep in A", "wall 3.1 Å below the pair's middle", "top of band 1", "wall 1.6 Å below the pair's middle", "top of band 2", "wall 0.0 Å below the pair's middle", "top of band 3", "wall 1.6 Å above the pair's middle", "top of band 4", "wall 3.1 Å above the pair's middle", "top of band 5", "wall 4.7 Å above the pair's middle", "defect deep in B"], "energies_eV": {"r²SCAN+rVV10": [0.0, 0.018, 2.073, 0.031, 1.931, 0.044, 2.415, -0.036, 1.966, -0.033, 2.028, 0.013, 0.0], "r²SCAN": [0.0, 0.018, 2.083, 0.036, 1.944, 0.045, 2.419, -0.039, 1.971, -0.032, 2.034, 0.013, 0.0], "PBEsol": [0.0, 0.017, 1.899, 0.025, 1.761, 0.046, 2.249, -0.027, 1.798, -0.034, 1.858, 0.011, 0.0], "LDA": [0.0, 0.017, 1.97, 0.024, 1.828, 0.047, 2.327, -0.024, 1.87, -0.034, 1.93, 0.011, 0.0], "HSE06": [0.0, 0.018, 2.052, 0.036, 1.911, 0.05, 2.43, -0.036, 1.938, -0.035, 2.002, 0.012, 0.0]}}, "in_r²SCAN+rVV10": {"clean_wall_energy_mJ_per_m2": 299, "single_domain": {"lattice_Å": {"a": 3.104, "c": 4.973}, "change_of_polarisation_as_the_wall_passes_by_Berry_phases_µC_per_cm2": 269.7}, "deep_in_A": {"Si in place of Al": {"distances_to_the_nearest_counter_ions_Å": [1.78, 1.81, 1.81, 1.81, 3.13], "Bader_charge": 3.08}, "C in place of N": {"distances_to_the_nearest_counter_ions_Å": [1.78, 1.93, 1.93, 1.95, 2.96], "Bader_charge": -3.05}, "from_the_first_part_to_the_second_Å": [-0.55, -0.85, -1.46], "furthest_move_of_a_host_atom": "N, by 0.10 Å"}, "deep_in_B": {"Si in place of Al": {"distances_to_the_nearest_counter_ions_Å": [1.78, 1.8, 1.81, 1.81, 3.13], "Bader_charge": 3.08}, "C in place of N": {"distances_to_the_nearest_counter_ions_Å": [1.78, 1.93, 1.93, 1.95, 2.96], "Bader_charge": -3.05}, "from_the_first_part_to_the_second_Å": [0.55, -0.85, -1.46], "furthest_move_of_a_host_atom": "N, by 0.10 Å"}, "at_the_lowest_of_the_wall's_places": {"Si in place of Al": {"distances_to_the_nearest_counter_ions_Å": [1.77, 1.78, 1.8, 1.81, 3.16], "Bader_charge": 3.09}, "C in place of N": {"distances_to_the_nearest_counter_ions_Å": [1.77, 1.93, 1.94, 1.94, 2.98], "Bader_charge": -3.05}, "from_the_first_part_to_the_second_Å": [0.58, -0.87, -1.43], "furthest_move_of_a_host_atom": "N, by 0.11 Å"}}, "from_the_last_filled_level_to_the_first_empty_one_on_the_k-mesh_deep_in_A_deep_in_B_and_at_the_lowest_place_eV": {"r²SCAN+rVV10": [4.87, 4.87, 4.84], "HSE06": [5.57, 5.57, 5.54], "with_the_walls_and_no_defect": {"r²SCAN+rVV10": 5.43, "HSE06": 6.19}}, "structure_in_r²SCAN+rVV10": {"about": "The atoms within 3.9 Å of the first-named part of the defect at the lowest of the wall's places, in Å from it.", "atoms": ["Si 0.000 0.000 0.000", "C 0.581 -0.868 -1.432", "N 0.568 1.684 0.049", "N 0.140 -0.854 1.584", "N -1.812 0.025 0.019", "Al -1.793 -0.919 1.657", "Al -2.399 -0.919 -1.541", "Al -2.438 1.785 0.002", "Al 0.032 2.649 -1.530", "Al 2.531 1.729 0.009", "Al 2.517 -0.906 -1.501", "Al 0.028 -0.002 -3.072", "Al 0.021 -2.709 -1.505", "N 3.156 0.003 0.020", "Al 0.717 -2.664 1.611", "Al 0.706 2.689 1.663", "Al 0.737 0.007 3.164", "N -1.853 2.675 -1.526", "N -1.882 0.002 -3.099", "N 0.626 1.798 -3.091", "N -1.880 -2.725 -1.523", "N 0.131 1.779 3.185", "N 0.617 -3.637 0.019", "Al 3.230 -0.924 1.639"]}, "run_times": ["r²SCAN+rVV10 relaxation of the unit cell in our DFT code, with starts or steps proposed by the learned potential PET-MAD, and its Berry phases (4 atoms): 26 s on 8 vCPUs (AMD EPYC).", "r²SCAN+rVV10 relaxations and elastic bands of a clean wall in our DFT code, with starts or steps proposed by the learned potential PET-MAD (60 atoms): 322 s on 8 vCPUs (AMD EPYC).", "r²SCAN+rVV10 single points in our DFT code, with a search for lower electronic states (60 atoms): 61 s on 8 vCPUs (AMD EPYC).", "r²SCAN+rVV10 relaxations and elastic bands of the clean wall in the defect's cell, in our DFT code, with starts or steps proposed by the learned potential PET-MAD (240 atoms): 3,493 s on 16 vCPUs (AMD EPYC).", "r²SCAN+rVV10 relaxations of the defect with the wall at one place, in our DFT code, with starts or steps proposed by the learned potential PET-MAD, 8 runs (240 atoms): 134 to 330 s each on 16 vCPUs (AMD EPYC, AMD EPYC 9R45, Intel Xeon, Intel Xeon 6975P-C).", "r²SCAN+rVV10 relaxations in our DFT code, where the defect's forms at the wall's places differed, from each other's: 7 s on 16 vCPUs (Intel Xeon).", "r²SCAN+rVV10 elastic bands of one step of the wall, in our DFT code, with starts or steps proposed by the learned potential PET-MAD, 5 runs (240 atoms): 880 to 3,226 s each on 16 vCPUs (AMD EPYC, AMD EPYC 9755, AMD EPYC 9R45, Intel Xeon).", "r²SCAN+rVV10 single points in our DFT code, with a search for lower electronic states, 2 runs (240 atoms): 378 to 456 s each on 16 vCPUs (AMD EPYC).", "r²SCAN relaxation of the unit cell in our DFT code, with starts or steps proposed by the learned potential PET-MAD, and its Berry phases (4 atoms): 22 s on 8 vCPUs (AMD EPYC).", "r²SCAN single points in our DFT code, with a search for lower electronic states, 2 runs (240 atoms): 395 to 807 s each on 16 vCPUs (AMD EPYC, Intel Xeon).", "PBEsol relaxation of the unit cell in our DFT code, with starts or steps proposed by the learned potential PET-MAD, and its Berry phases (4 atoms): 20 s on 8 vCPUs (AMD EPYC).", "PBEsol single points in our DFT code, with a search for lower electronic states, 2 runs (240 atoms): 165 to 631 s each on 16 vCPUs (AMD EPYC, Intel Xeon).", "LDA relaxation of the unit cell in our DFT code, with starts or steps proposed by the learned potential PET-MAD, and its Berry phases (4 atoms): 17 s on 8 vCPUs (AMD EPYC).", "LDA single points in our DFT code, with a search for lower electronic states, 2 runs (240 atoms): 189 to 538 s each on 16 vCPUs (AMD EPYC, Intel Xeon).", "HSE06 relaxation of the unit cell in our DFT code, with starts or steps proposed by the learned potential PET-MAD (4 atoms): 19 s on 8 vCPUs (AMD EPYC).", "HSE06 single points in our DFT code, with a search for lower electronic states (240 atoms): 85 s on one H200.", "HSE06 single points in our DFT code, with a search for lower electronic states (240 atoms): 9,157 s on 16 vCPUs (Intel Xeon)."]}